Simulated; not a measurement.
{"formula": "WMoTe3Se", "space_group": "P3m1", "property": "band gap", "method": {"name": "HSE06, without phonons or spin–orbit coupling, but for the values that name the coupling", "program": "dft", "known_error": "In our tests on 27 semiconductors to which it gave under 1 eV, HSE06 missed the measured gap by 0.2 eV on average."}, "notes": ["The change that spin–orbit coupling makes to the gap is from HSE06 made self-consistent with it.", "The gap with the coupling is the one to compare with measurement.", "In our tests on 16 gaps under 4 eV, HSE06 with the coupling was 0.2 eV narrower than measured on average, and it can be 1 eV narrower in an ionic crystal."], "caution": "Some of these results are doubtful; see the notes after them.", "structure": {"cell": {"a": 3.478, "c": 27.858}, "sites": [["W", "1a", 0, 0, 0], ["W", "1b", "1/3", "2/3", 0.2573], ["Mo", "1a", 0, 0, 0.5001], ["Mo", "1b", "1/3", "2/3", 0.7429], ["Te", "1a", 0, 0, 0.1918], ["Te", "1a", 0, 0, 0.3227], ["Te", "1a", 0, 0, 0.6777], ["Te", "1a", 0, 0, 0.8082], ["Te", "1b", "1/3", "2/3", 0.0655], ["Te", "1b", "1/3", "2/3", 0.9345], ["Se", "1b", "1/3", "2/3", 0.4425], ["Se", "1b", "1/3", "2/3", 0.5577]], "relaxed_in": "r²SCAN+rVV10", "starting_structure": "a calculated one from the Alexandria database"}, "values": {"band_gap_eV": 0.36, "gap_type": "direct", "valence_top_at": "K", "conduction_bottom_at": "K", "least_direct_gap_eV": 0.36, "band_gap_with_spin_orbit_eV": 0.08, "least_direct_gap_with_spin_orbit_eV": 0.08}, "ground_state": {"method": "r²SCAN+rVV10", "program": "dft", "energy_above_hull_meV_per_atom": 51, "band_gap_eV": 0.17, "band_gap_with_spin_orbit_eV": 0.0, "magnetic_order": "none"}, "notes_on_the_results": {"notes": ["In so narrow a gap the coupling may have inverted the bands, which this calculation doesn't check."]}, "run_times": {"this_property": ["HSE06 single point with band energies, 4 runs (12 atoms): from 65 s (64 k-points, bands at 4 k-points) to 2.3 min (49 k-points, bands at 4 k-points) on 16 vCPUs (Intel Xeon), summing to 7.1 min.", "HSE06 single point, 2 runs (12 atoms): 25 s (49 k-points) and 76 s (64 k-points) on 16 vCPUs (Intel Xeon).", "HSE06+SOC single point with band energies, 2 runs (12 atoms, 49 k-points): 5.3 min (bands at 1 k-point) and 9.2 min (bands at 4 k-points) on 32 vCPUs (Intel Xeon).", "Together these used 10 vCPU-hours."]}}